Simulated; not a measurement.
{"formula": "Ba3LuIr2O9", "space_group": "P6_3/mmc", "property": "electric field gradients and quadrupole couplings", "method": {"name": "r²SCAN", "program": "dft", "known_error": "These runs use the DFT code's usual PAW data, as the ground state did."}, "notes": ["The gradients are for atoms at rest. Vzz is the tensor's principal value of largest size. A coupling is the size of eQVzz/h, for the isotope's tabulated quadrupole moment Q (Stone, IAEA, INDC(NDS)-0833, 2021). A site's number counts its element's sites in the structure's order.", "Spin–orbit coupling is left out, which can move the gradients at and beside Lu and Ir. In our tests it moved some heavy elements' by next to nothing, and Bi's in Bi₂Se₃ by over half.", "The gradients are those of the magnetic state, whose order, uneven filling of the orbitals or slight distortion can give a site a gradient or an asymmetry that the structure's symmetry forbids. Where it makes a site's atoms differ, the largest is given. An NQR line leaves out the hyperfine field of that order, which would split it.", "The remaining notes are on the crystal's structure and ground state.", "Without a U, r²SCAN can turn an insulating oxide or halide with moments into a metal.", "r²SCAN can give a metal moments that are too large, or that the real one lacks, and can choose the wrong order."], "caution": "Some of these results are doubtful; see the notes after them.", "values": {"sites": {"Ba1": {"Vzz_1e21_V_per_m2": 3.87, "asymmetry": 0.0, "isotope": "137Ba", "quadrupole_coupling_size_MHz": 22.1, "highest_NQR_line_MHz": 11.0}, "Ba2": {"Vzz_1e21_V_per_m2": 3.22, "asymmetry": 0.0, "isotope": "137Ba", "quadrupole_coupling_size_MHz": 18.4, "highest_NQR_line_MHz": 9.2}, "Lu": {"Vzz_1e21_V_per_m2": 2.68, "asymmetry": 0.0, "isotope": "175Lu", "quadrupole_coupling_size_MHz": 226, "highest_NQR_line_MHz": 48.5}, "Ir": {"Vzz_1e21_V_per_m2": 32.0, "asymmetry": 0.0, "Vzz_axis": "along c", "isotope": "191Ir", "quadrupole_coupling_size_MHz": 631, "highest_NQR_line_MHz": 315}, "O1": {"Vzz_1e21_V_per_m2": -9.01, "asymmetry": 0.06, "isotope": "17O", "quadrupole_coupling_size_MHz": 5.57, "highest_NQR_line_MHz": 1.67}, "O2": {"Vzz_1e21_V_per_m2": 8.23, "asymmetry": 0.24, "isotope": "17O", "quadrupole_coupling_size_MHz": 5.1, "highest_NQR_line_MHz": 1.51}}}, "structure": {"cell": {"a": 5.854, "c": 14.438}, "sites": [["Ba", "2b", 0, 0, 0.25], ["Ba", "4f", "1/3", "2/3", 0.0909], ["Lu", "2a", 0, 0, 0], ["Ir", "4f", "1/3", "2/3", 0.664], ["O", "6h", 0.5084, 0.0168, 0.25], ["O", "12k", 0.1751, 0.3502, 0.5858]], "relaxed_in": "r²SCAN", "starting_structure": "a calculated one from the Materials Project"}, "ground_state": {"method": "r²SCAN", "program": "dft", "energy_above_hull_meV_per_atom": 0, "magnetic_order": "ferromagnetic", "kind_of_order_is_decided_in_this_method": false}, "notes_on_the_results": {"notes": ["By Löwdin's projections in the DFT code, Ir's d orbitals hold 6.93 electrons, and dxy + dx²−y² − (dxz + dyz)/2 − dz² is +0.41, with z along the axis of Vzz. These counts move charge from anions to cations, so they compare only between sites with like neighbours, and to about 0.03 electron. A positive imbalance makes Vzz more positive, but uneven p orbitals, which aren't counted, often outweigh it.", "The gradient at Ir is less sure than the known error says.", "At Ba1, Ba2, Lu, O1 and O2, a coarser mesh of k-points may change the gradient by up to a quarter, or by 0.04 × 10²¹ V/m² where it is small.", "The remaining notes are on the crystal's structure and ground state.", "The magnetic order is undecided, since the lowest states are too close to rank with confidence.", "Spin–orbit coupling takes the ground state's density of states at the Fermi level from 0.28 to 0.38 per eV per atom."]}, "run_times": {"this_property": ["r²SCAN single point with electric field gradients (30 atoms, 324 k-points, spin-polarised): 2.4 min on 4 vCPUs (Intel Xeon).", "r²SCAN single point with electric field gradients on a coarser k-mesh as a check (30 atoms, 147 k-points, spin-polarised): 2.3 min on 4 vCPUs (Intel Xeon).", "r²SCAN single point (30 atoms, 324 k-points, spin-polarised): 80 s on 16 vCPUs (AMD EPYC).", "Together these used 40 vCPU-minutes."]}}